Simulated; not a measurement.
{"formula": "Ta3Fe", "space_group": "P4/mmm", "property": "optical response and colour of a metal", "method": {"name": "r²SCAN", "program": "dft", "known_error": "In our tests on 21 metals, its reflectance near 633 nm missed the measured one by 4 percentage points in the median, but by 19 to 28 in copper, TiN and AuAl₂, and in an earlier test by 38 in VN."}, "notes": ["The spectrum is that of independent particles, without local fields or spin–orbit coupling. The free electrons' damping isn't calculated, but taken as 0.1 eV. The transitions between bands are smeared by 0.1 eV, and their lifetimes, which would smooth peaks and dips, are left out.", "A reflectance is a flat surface's at normal incidence, and the colour is that of its mirror reflection in daylight. They and ε are means over polarisations. The film is free-standing and has that mean ε, and the sunlight is AM1.5G. The sphere is far smaller than the wavelength, and a value for a range is a mean over photon energy.", "These are the figures of the magnetic order that is given, and can change much with that order. The plasma energy and colour can be far off if the moments are false.", "The lowest plasmon is taken as the first energy at which ε₁ rises through zero with an ε₂ under 2, or under 5 if that zero is sharp. The strongest peak of energy loss can lie far higher. Over 8 eV ε₁ often grazes zero, so the plasmon can be many eV wide, and another zero could have counted. Its energy hasn't been tested against measurement.", "The remaining notes are on the crystal's structure and ground state.", "r²SCAN puts the magnetic metals Cr, Fe and Co too low in energy beside many of their compounds, so one that has been made can seem unstable, most of all where that element is among its competing phases.", "r²SCAN can give a metal moments that are too large, or that the real one lacks, and can choose the wrong order."], "caution": "The crystal's structure or ground state is in some doubt; see the notes after the results.", "structure": {"cell": {"a": 3.167, "c": 6.493}, "sites": [["Ta", "1a", 0, 0, 0], ["Ta", "2h", 0.5, 0.5, 0.268], ["Fe", "1b", 0, 0, 0.5]], "relaxed_in": "r²SCAN", "starting_structure": "a calculated one from the Alexandria database"}, "values": {"unscreened_plasma_energy_of_free_electrons_eV": 5.14, "least_unscreened_plasma_energy_over_polarisations_eV": 3.26, "polarisation_of_plasmon_and_onset": "across c", "lowest_plasmon_eV": 21.54, "interband_onset_eV": null, "reflectance_percent": {"450 nm": 52, "550 nm": 55, "633 nm": 60, "650 nm": 61}, "permittivity_at_633_nm": {"ε1": -5.1, "ε2": 22}, "interband_ε2": {"0.5 eV": 93, "0.75 eV": 60, "1 eV": 41, "1.25 eV": 38, "1.5 eV": 32, "2 eV": 21, "3 eV": 18, "5 eV": 12}, "plasmonic_quality_−ε1/ε2_at_633_nm": 0.23, "colour_CIELAB": {"L*": 80, "a*": 2, "b*": 4, "C*": 5}, "sunlight_absorbed_by_an_opaque_piece_percent": 37, "daylight_through_a_10_nm_film_percent": 22, "width_of_hyperbolic_range_eV": 0.0, "absorption_of_a_small_sphere_in_water_um2_per_um3": {"400 to 700 nm": 13, "700 to 1350 nm": 4.0}, "mean_interband_ε2_from_800_to_2500_nm": 49}, "ground_state": {"method": "r²SCAN", "program": "dft", "energy_above_hull_meV_per_atom": 44, "magnetic_order": "antiferromagnetic"}, "notes_on_the_results": {"notes": ["The free electrons' plasma energy is 5.14 eV (5.9 across c and 3.3 along c). The plasmon is given for light polarised across c, where the crystal conducts best. That polarisation's ε₁ first rises through zero at 4.33 eV, but with an ε₂ of 13 that is too damped to count as a plasmon. The lowest zero that is sharp, or has little loss, is the plasmon at 21.54 eV.", "For light polarised across c, the ε₂ of the transitions between bands is already over 1 at 0.3 eV, the lowest energy that is looked at, so no onset is given. A clear window, in which it stays under 1 just above the plasmon, is looked for only where the plasmon lies under 5 eV.", "At 633 nm, depending on the polarisation, it reflects 62% across c and 56% along c, a contrast of 7 points by the unrounded values.", "The absorption of a small sphere of it in water has no strong, clear peak between 0.5 and 5 eV, but rises to 43 μm² per μm³ by 5 eV. The sphere's plasmon needs ε₁ near −3.5 and a small ε₂.", "From 1.98 eV to 3.30 eV, ε₁ is negative for one polarisation and positive for another, and that is the widest of several such stretches. But to count as hyperbolic it has to be larger in size than ε₂ in both, and no such range is 0.05 eV wide. Within that stretch it comes nearest at 2.41 eV, where ε is −2.1 + 18i across c and 2.3 + 19i along c.", "The remaining notes are on the crystal's structure and ground state.", "Learned potentials relaxed some other structures of this formula and put them higher, and DFT didn't calculate them, so one may still be lower."]}, "run_times": {"this_property": ["r²SCAN single point with independent-particle optics (8 atoms, 1,734 k-points, 867-point k-mesh for the optics, 137 bands, k·p interpolation between the k-points, spin-polarised): 69 s on 16 vCPUs (AMD EPYC)."]}}